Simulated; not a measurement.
{"formula": "PbSe", "space_group": "Fm-3m", "property": "the elastic constants, and the bulk, shear and Young's moduli", "method": {"name": "small strains, starting from the crystal as relaxed in rVV10", "program": "VASP 6.6.1", "run_in": "rVV10", "as_run": ["VASP strained the relaxed crystal, in rVV10."], "in_general": "The cell is strained slightly along each independent direction, its atoms are relaxed, and the elastic constants are read from the stresses, in the ground state's own method and magnetic order. The moduli are Hill's means for a dense polycrystal at 0 K. They say how a perfect crystal gives at first, and nothing of when it yields or breaks. Our DFT code, VASP or ABINIT gives the forces and stresses, and our own scripts fit the constants to them. Outside our DFT code they also relax the atoms, and they correct VASP's stress for its cutoff."}, "notes": ["VASP strained the relaxed crystal, in rVV10."], "caution": "Some of these results are doubtful; see the notes after them.", "values": {"bulk_modulus_in_GPa": 49, "shear_modulus_in_GPa": 27, "Young's_modulus_in_GPa": 69}, "structure": {"cell": {"a": 6.251}, "sites": [["Pb", "4a", 0, 0, 0], ["Se", "4b", 0.5, 0.5, 0.5]], "relaxed_in": "rVV10", "starting_structure": "a measured one from the Crystallography Open Database"}, "notes_on_the_results": {"notes": ["Elastic constants in GPa (atoms relaxed under strains of about 1%): C₁₁ = 121, C₁₂ = 12.7, C₄₄ = 16.5.", "A polycrystal, by Hill's mean: bulk modulus 48.9 GPa, shear modulus 27.3 GPa, Young's modulus 69.0 GPa, Poisson's ratio 0.26. The crystal is so anisotropic that the mean is only a rough guide, since Reuss's and Voigt's bounds put the shear modulus between 22.9 and 31.6 GPa."]}, "run_times": {"this_calculation": ["The learned potential PET-OMat, finite-difference Hessian to precondition DFT's relaxation, 2 runs (2 atoms): 1 s each on 4 vCPUs (AMD EPYC).", "VASP, rVV10 relaxation in a fixed cell for the elastic constants, 2 runs (2 atoms, 1,024 k-points, 1 step): 32 to 38 s each on 16 vCPUs (AMD EPYC).", "Together these used 19 vCPU-minutes."]}}